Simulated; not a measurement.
{"formula": "Ag2ZnGeS4", "space_group": "Pmn2_1", "property": "electronic permittivity and Born charges", "method": {"name": "HSE06 perturbation theory, with the ions held, on the structure from r²SCAN", "program": "dft", "known_error": "In our tests of HSE06 on 19 crystals without moments, the electronic permittivity was typically 2% from the measured one, and at worst 35% too low."}, "notes": ["Those differ slightly, which adds to the error of any difference between the runs, and can by itself fail a check.", "The indices and the reflectance, at normal incidence, hold well below the gap and above the vibrations, and the polarisability is by Clausius and Mossotti's relation. A single permittivity is a mean over directions, and the single index and the reflectance follow from the mean electronic permittivity. The principal indices are listed lowest first, and the birefringence is their spread.", "Tensors have x along a and y in the plane of a and b, and a Born tensor is that of the atom at its site's listed position, with a row for each direction of the field. An element's sites are numbered in the structure's order.", "The structure's stability wasn't tested in HSE06.", "The remaining notes are on the crystal's structure and ground state.", "r²SCAN puts Cu's and Ag's filled d levels too high, so such a compound's gap is typically 0.6 to 1.1 eV too narrow, and can close."], "caution": "Some of these results are doubtful; see the notes after them.", "structure": {"cell": {"a": 7.454, "b": 7.086, "c": 6.503}, "sites": [["Ag", "4b", 0.242, 0.1668, 0], ["Zn", "2a", 0, 0.3572, 0.4791], ["Ge", "2a", 0, 0.6607, 0.9846], ["S", "2a", 0, 0.3774, 0.8408], ["S", "2a", 0, 0.6516, 0.3269], ["S", "4b", 0.2446, 0.823, 0.8866]], "relaxed_in": "r²SCAN", "starting_structure": "a calculated one from the Alexandria database"}, "values": {"electronic_permittivity": 5.75, "refractive_index": 2.4, "principal_refractive_indices": [2.346, 2.409, 2.438], "birefringence": 0.091, "reflectance_below_the_gap": 0.169, "electronic_polarisability_Å3_per_formula_unit": 25.1, "electronic_permittivity_tensor": [[5.51, 0, 0], [0, 5.8, 0], [0, 0, 5.94]], "born_charges_e": [{"site": "Ag", "mean": 1.05, "tensor": [[0.88, -0.01, 0], [-0.03, 1.19, -0.05], [-0.02, -0.01, 1.08]]}, {"site": "Zn", "mean": 2.11, "tensor": [[2.32, 0, 0], [0, 1.76, 0.14], [0, -0.26, 2.24]]}, {"site": "Ge", "mean": 2.86, "tensor": [[2.96, 0, 0], [0, 2.57, 0.04], [0, 0.05, 3.05]]}, {"site": "S1", "mean": -1.75, "tensor": [[-1.08, 0, 0], [0, -2.1, -0.61], [0, -0.47, -2.08]]}, {"site": "S2", "mean": -1.75, "tensor": [[-1.16, 0, 0], [0, -1.51, 0.33], [0, 0.38, -2.59]]}, {"site": "S3", "mean": -1.78, "tensor": [[-2.4, -0.21, 0.13], [-0.18, -1.54, 0.25], [0.2, 0.16, -1.39]]}]}, "ground_state": {"method": "r²SCAN", "program": "dft", "energy_above_hull_meV_per_atom": 13, "magnetic_order": "none"}, "notes_on_the_results": {"notes": ["The field's k-mesh was a little too coarse. So HSE06's response is corrected by two thirds of the change that r²SCAN shows from that mesh to a converged one, since HSE06's electronic permittivity changed by about that share in our tests. Uncorrected, the mean electronic permittivity is 5.68.", "Where the gap without exact exchange is narrow or closed, as it is here, HSE06's electronic permittivity can be far off.", "The remaining notes are on the crystal's structure and ground state.", "The crystal lies 13 meV per atom above another structure of this formula, one from the Materials Project in space group I-4."]}, "run_times": {"this_property": ["HSE06 single point (16 atoms, 36 k-points): 35 s on 16 vCPUs (AMD EPYC).", "HSE06 DFPT permittivity and Born charges with their ground state (16 atoms, 36 k-points): 17 min on 32 vCPUs (AMD EPYC).", "r²SCAN DFPT permittivity and Born charges with their ground state (16 atoms, 36 k-points): 1.9 min on 16 vCPUs (AMD EPYC).", "r²SCAN DFPT permittivity and Born charges with their ground state (16 atoms, 72 k-points, 294-point k-mesh for the density and further k-points of its own for the field's response): 2.5 min on 16 vCPUs (AMD EPYC).", "Together these used 10 vCPU-hours."]}}